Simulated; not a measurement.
{"formula": "TlP5", "space_group": "Pmc2_1", "property": "Pockels effect", "method": {"name": "r²SCAN perturbation theory for χ⁽²⁾, the Raman tensors, the Born charges and the vibrations at Γ, in a clamped cell at 0 K and at low optical frequency", "program": "The DFT code, with our own scripts for combining those by Veithen, Gonze and Ghosez's formula", "known_error": "The error of these figures isn't known, since our tests against measurement counted no such run."}, "notes": ["The values leave out spin–orbit coupling.", "The remaining notes are on the crystal's structure and ground state.", "The gap in r²SCAN is typically 20 to 30% too narrow, by our tests."], "caution": "Some of these results are doubtful; see the notes after them.", "structure": {"cell": {"a": 6.507, "b": 7.106, "c": 12.334}, "sites": [["Tl", "2a", 0, 0.0247, 0], ["Tl", "2b", 0.5, 0.2223, 0.3412], ["P", "2a", 0, 0.3483, 0.8313], ["P", "2a", 0, 0.3521, 0.2992], ["P", "2a", 0, 0.3877, 0.1266], ["P", "2b", 0.5, 0.1805, 0.9817], ["P", "2b", 0.5, 0.352, 0.834], ["P", "2b", 0.5, 0.3851, 0.1125], ["P", "4c", 0.2499, 0.2248, 0.7329], ["P", "4c", 0.2466, 0.4107, 0.5833]], "relaxed_in": "r²SCAN", "starting_structure": "a measured one from the Crystallography Open Database"}, "values": {"largest_r_pm_per_V": null, "largest_n3r_pm_per_V": null, "largest_n3r_over_the_permittivity_along_the_field_pm_per_V": null}, "ground_state": {"method": "r²SCAN", "program": "dft", "energy_above_hull_meV_per_atom": 0, "magnetic_order": "none"}, "notes_on_the_results": {"notes": ["This run failed a check, so its figures are only in these notes, as calculated, and aren't given as values. A polar vibration, at 17 cm⁻¹, is too near zero to tell whether the crystal would distort, since for such a vibration a real frequency under 20 cm⁻¹ can't be told from an imaginary one. That vibration's kinetic energy is 53% P and 47% Tl. The polar vibrations' springs are so weak, above all that of the one at 17 cm⁻¹, that an error of 0.06 eV/Å² in the force constants could change the result by more than a quarter.", "The electrons' response keeps r²SCAN's own gap, which is about 1.4 eV on its k-mesh, though a mesh can miss the band edges. The cell is clamped, as above its acoustic resonances, so the part that a piezoelectric strain adds is left out.", "r in pm/V, with its electrons' and its ions' parts in brackets, and x, y and z along a, b and c: r₅₁ = +6.98 (−0.09, +7.07), r₂₃ = +3.12 (+4.01, −0.89), r₄₂ = +2.55 (+3.30, −0.76), r₃₃ = −2.53 (−0.96, −1.58), r₁₃ = −0.24 (−0.09, −0.15), and symmetry gives the rest.", "The largest coefficient for any polarisation of the light and direction of the field is 7.12 pm/V, for light polarised at θ = 44° from z and φ = 0° from x, and a field at θ = 78° from z and φ = 180° from x. The clamped permittivity along that field is 58.0.", "Of that coefficient, taken as positive, the electrons give +0.02 pm/V and the ions +7.10. The ions' largest part comes from the vibration at 17 cm⁻¹ (+6.30 pm/V, with its kinetic energy 53% on P and 47% on Tl). With the force constants stiffer by an assumed error of 0.06 eV/Å², the largest r would be about 3.81 pm/V. With them as much softer, it could change far more.", "The electrons' refractive index n at low frequency is 3.272 for light polarised along a, 2.986 along b and 3.288 along c. A field E changes the refractive index n by −n³rE/2.", "The product n³r reaches 251 pm/V, for about the same light and field as r.", "The ratio of n³r to the clamped permittivity along the field reaches 7.10 pm/V, for light polarised at θ = 31° from z and φ = 0° from x, and a field at θ = 18° from z and φ = 180° from x. There n is 3.284, the clamped permittivity is 18.5, and r is 3.72 pm/V, of which the electrons give +0.66 pm/V and the ions +3.05. The ions' largest parts come from the vibrations at 17 cm⁻¹ (+1.75 pm/V, with its kinetic energy 53% on P and 47% on Tl) and 62 cm⁻¹ (+0.43 pm/V, with 52% on Tl and 48% on P). With the force constants stiffer by an assumed error of 0.06 eV/Å², the r in the largest n³r over the permittivity would be about 2.70 pm/V. With them as much softer, it could change far more.", "The remaining notes are on the crystal's structure and ground state.", "Its volume ends 5% larger than in the measured structure from which it began, which is beyond the usual error."]}, "run_times": {"this_property": ["r²SCAN DFPT Raman tensors and χ⁽²⁾ with their ground state (24 atoms, 32 k-points, 168-point k-mesh for the density and further k-points of its own for the field's response): 14 min on 16 vCPUs (Intel Xeon).", "r²SCAN DFPT Γ-point phonons, permittivity and Born charges with their ground state (24 atoms, 48 k-points, further k-points of its own for the field's response): 4.2 min on 16 vCPUs (Intel Xeon).", "r²SCAN DFPT Γ-point phonons with their ground state (24 atoms, 150 k-points): 8.7 min on 16 vCPUs (Intel Xeon).", "Together these used 7.2 vCPU-hours."]}}